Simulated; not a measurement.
{"formula": "TbMnO3", "space_group": "Pnma", "property": "the electronic and static permittivities, Born charges and optical vibrations at Γ", "method": {"name": "the dielectric response, starting from the crystal as relaxed in r²SCAN+D3", "program": "our DFT code", "run_in": "r²SCAN+D3, with HSE06's ε∞", "as_run": ["Our DFT code calculated the vibrations at Γ and the Born charges in r²SCAN+D3, from the forces and the Berry phases with atoms moved, for the relaxed crystal, in its magnetic order. Perturbation theory here doesn't take that functional with spin, so the electronic permittivity is HSE06's, on the same structure. In our tests HSE06's electronic permittivity was 5% below the measured one in MnO, and 7 to 25% below PBEsol+U's in four oxides."], "by_quantity": ["birefringence: HSE06, on the structure from r²SCAN+D3, of the electrons alone, at long wavelengths; in size", "electronic permittivity: HSE06, on the structure from r²SCAN+D3", "refractive index: HSE06, on the structure from r²SCAN+D3, of the electrons alone, at long wavelengths"], "in_general": "Perturbation theory gives the electronic permittivity and, except in most magnets, the Born charges. Where it can't take the ground state's functional, another stands in. Harmonic vibrations give the ions' part. Against measurements, r²SCAN's electronic permittivity was typically 5% off (HSE06's 2%), at worst 31% high or 66% low, and the top frequency 3%. Across 120 crystals, r²SCAN's static permittivity was typically 4% off below 20, and 21% above. Our DFT code gives the electrons' response and force constants. A repeat uses VASP. Our own scripts take slopes where runs give only forces or Berry phases, impose symmetry and sum rules, find the modes, and apply Gonze and Lee's formulas.", "caveats": ["Our PAW files hold the 4f electrons of Tb in the core, as those of a trivalent ion, so its 4f moments and levels are left out unless a method treats that shell by name."]}, "notes": ["Our DFT code calculated the vibrations at Γ and the Born charges in r²SCAN+D3, from the forces and the Berry phases with atoms moved, for the relaxed crystal, in its magnetic order. Perturbation theory here doesn't take that functional with spin, so the electronic permittivity is HSE06's, on the same structure. In our tests HSE06's electronic permittivity was 5% below the measured one in MnO, and 7 to 25% below PBEsol+U's in four oxides."], "values": {"electronic_permittivity": "4.94 (in HSE06, on the structure from r²SCAN+D3)", "static_permittivity": 16.9, "refractive_index": "2.223 (in HSE06, on the structure from r²SCAN+D3)", "birefringence": "0.093 (in HSE06, on the structure from r²SCAN+D3)", "lowest_optical_vibration_at_Γ_in_cm⁻¹": "87 (in r²SCAN+D3)", "highest_vibration_at_Γ_without_the_longitudinal_shift_in_cm⁻¹": "655 (in r²SCAN+D3)", "highest_vibration_at_Γ_with_the_longitudinal_shift_in_cm⁻¹": 737}, "structure": {"cell": {"a": 5.813, "b": 7.359, "c": 5.256}, "sites": [["Tb", "4c", 0.0836, 0.25, 0.4812], ["Mn", "4a", 0, 0, 0], ["O", "4c", 0.4667, 0.25, 0.6089], ["O", "8d", 0.1759, 0.5525, 0.7026]], "relaxed_in": "r²SCAN+D3", "starting_structure": "a measured one from the Crystallography Open Database"}, "notes_on_the_results": {"notes": ["Electronic permittivity ε∞, with the ions held: 4.85 along a, 4.78 along b and 5.20 along c, with a mean of 4.94. Well below the gap and above the vibrations, the mean gives a refractive index of 2.223, and the birefringence is 0.093.", "Born charges in e, as means over directions: Tb +3.87 (principal values +3.59, +3.74 and +4.29), Mn +3.44 (principal values +2.57, +3.75 and +3.99), O1 −2.40 (principal values −3.35, −2.05 and −1.79), O2 −2.46 (principal values −3.25, −2.13 and −1.99).", "Static permittivity, with the ions free and the cell held: 14.6 along a, 15.9 along b and 20.4 along c, with a mean of 16.9. Of the 12.0 that the ions add to the mean, 1.66 comes from the vibration at 263 cm⁻¹ (kinetic energy 47% Mn and 46% O), 1.55 from that at 187 cm⁻¹ (36% Tb, 36% Mn and 27% O) and 1.55 from that at 376 cm⁻¹ (74% O and 25% Mn). The lowest vibration that adds 0.1 or more is at 170 cm⁻¹ (55% Mn, 29% Tb and 15% O), and adds 0.92. The polar vibrations' mean frequency, weighted by what each adds and taken over inverse squares, is 254 cm⁻¹.", "Optical vibrations at Γ, without the longitudinal shift, run from 87 to 655 cm⁻¹, and number 57. The lowest one's kinetic energy is 84% Tb and 12% Mn, and the highest one's 98% O. With the field that a long polar wave brings, the highest frequency in any direction is 737 cm⁻¹, and that vibration's kinetic energy is 79% O and 20% Mn.", "For comparison, the crystal was relaxed again and calculated wholly in PBEsol, with a U of 3.9 eV on Mn, without dispersion forces. Its volume there is 0.9% larger. That gives a mean electronic permittivity of 6.26 and a static one of 18.1, with the lowest vibration at 85 cm⁻¹."]}, "run_times": {"this_calculation": ["Our DFT code, r²SCAN+D3 finite-difference Γ-point phonons with their ground state (20 atoms, 96 k-points, spin-polarised): 15 min on 16 vCPUs (Intel Xeon).", "Our DFT code, r²SCAN+D3 single point with Berry-phase polarisation, 18 runs (20 atoms, 245 k-points, spin-polarised): 55 s to 6.3 min each on 16 vCPUs, summing to 57 min.", "Our DFT code, HSE06 single point (20 atoms, 36 k-points, spin-polarised): 5.0 min on 16 vCPUs (Intel Xeon).", "Our DFT code, HSE06 DFPT permittivity and Born charges with their ground state (20 atoms, 36 k-points, spin-polarised): 20 min on 32 vCPUs (Intel Xeon).", "Our DFT code, PBEsol+U single point, 4 runs (20 atoms, spin-polarised): from 16 s (24 k-points, light settings) to 40 s (54 k-points) on 4 vCPUs (Intel Xeon), summing to 1.9 min.", "Our DFT code, PBEsol+U single point (20 atoms, 160 k-points, spin-polarised): 22 s on 16 vCPUs (Intel Xeon).", "Our DFT code, PBEsol+U search for the lowest filling of the orbitals, 2 runs (20 atoms, 18 k-points, spin-polarised, light settings): 11 to 24 s each on 4 vCPUs (Intel Xeon).", "Our DFT code, PBEsol+U relaxation (20 atoms, 54 k-points, spin-polarised, 6 steps): 27 s on 16 vCPUs (AMD EPYC).", "Our DFT code, PBEsol+U single point with band energies, 3 runs (20 atoms, 160 k-points, spin-polarised): from 19 s (bands at 97 k-points) to 28 s (bands at 9 k-points) on 16 vCPUs, summing to 73 s.", "Our DFT code, PBEsol+U DFPT Γ-point phonons, permittivity and Born charges with their ground state (20 atoms, 72 k-points, 288-point k-mesh for the field's response in a reduced basis, spin-polarised): 20 min on 16 vCPUs (Intel Xeon).", "Together these used 37 vCPU-hours."]}}